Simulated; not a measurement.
{"formula": "K5O2Cl2", "space_group": "C2/m", "property": "band gap", "method": {"name": "HSE06, without phonons or spin–orbit coupling", "program": "dft", "known_error": "In our tests HSE06 and r²SCAN disagreed on which magnets are half-metals, as on Co₂MnSi and Co₂FeSi, and we have no test of one spin's gap against measurement."}, "notes": ["HSE06 exaggerates a metal's splitting of the spins, and can make a half-metal of one that really has no such gap, or no moments.", "The calculation keeps the crystal's symmetry, so it could miss a gap that needs orbitals or charges to order, or atoms to pair.", "The remaining notes are on the crystal's structure and ground state.", "Without a U, r²SCAN+rVV10 can turn an insulating oxide or halide with moments into a metal.", "r²SCAN+rVV10 can give a metal moments that are too large, or that the real one lacks, and can choose the wrong order."], "caution": "The crystal's structure or ground state is in some doubt; see the notes after the results.", "structure": {"cell": {"a": 14.158, "b": 5.015, "c": 8.129, "beta": 124.88}, "sites": [["K", "2a", 0, 0, 0], ["K", "4i", 0.117, 0, 0.7348], ["K", "4i", 0.3511, 0, 0.6103], ["O", "4i", 0.1148, 0, 0.4083], ["Cl", "4i", 0.3775, 0, 0.0364]], "relaxed_in": "r²SCAN+rVV10", "starting_structure": "a calculated one from the Alexandria database"}, "values": {"band_gap_eV": 0.0, "gap_of_one_spin_eV": 4.43, "sizes_of_the_largest_moments_within_atomic_spheres_μB": {"O": 0.5}}, "ground_state": {"method": "r²SCAN+rVV10", "program": "dft", "energy_above_hull_meV_per_atom": 88, "band_gap_eV": 0.0, "magnetic_order": "ferromagnetic", "kind_of_order_is_decided_in_this_method": false}, "notes_on_the_results": {"notes": ["It is a half-metal in HSE06: the majority spin has a gap of 4.43 eV, with the Fermi level about 1.9 eV above the gap's lower edge.", "In r²SCAN+rVV10 it is a half-metal too.", "The remaining notes are on the crystal's structure and ground state.", "The magnetic order is undecided, since the lowest states are too close to rank with confidence."]}, "run_times": {"this_property": ["HSE06 single point with band energies (9 atoms, 72 k-points, bands at 8 k-points, spin-polarised): 34 s on 16 vCPUs (Intel Xeon)."]}}